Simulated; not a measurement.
{"formula": "La2Pd4AuSi3", "space_group": "P-4m2", "property": "orbital make-up of the electronic states", "method": {"name": "r²SCAN, with Löwdin's projections of the states", "program": "our DFT code", "known_error": "In our tests on 61 crystals, our DFT code and VASP agreed within 0.05 eV on a centre and 1 point on a share nine times in ten, but another choice of orbitals often changes a share by 10 to 60% of itself, and typically moves a centre by 0.1 eV, or by 0.3 for an early metal's d and 0.7 for a metal's p."}, "notes": ["Our DFT code projects the states on free atoms' orbitals, made orthogonal by Löwdin's method, and our own script averages over energy, so counts and shares are approximate.", "A shell's centre is the mean energy of the middle 80% of its filled states, over all its element's atoms, and its marks are the means around their 10% and 90% points. Its count includes its share of the bonds, so a formally empty shell has one too.", "Energies are from the Fermi level, and states are counted down to −12 eV, or −17 for La 5d and Si 3p. A shell may have gaps between its marks, so its centre is a mean and needn't be a level. Weight in a distant band can pull a mark far out, and the centre too.", "Densities of states are of both spins, and are converged to about 5%, except beside narrow peaks and in dips. Those at the Fermi level are averaged over about 0.1 eV, so beside a steep edge they take in its tail.", "The rest of the states lies in shells that aren't named, such as most elements' outer s, or in no orbital, as between the atoms. Most metals' empty p shells aren't projected on, so their neighbours' counts and shares take in part of that weight.", "The d shell of La is wide enough to take in part of the neighbours' states, so its weight in the filled states and at the Fermi level can be too high.", "The f shell of La is empty in the free atom, so its count is mixed in from other states, and its weight in the filled states and at the Fermi level depends much on the projection.", "These states are calculated without spin–orbit coupling, which would split Au 5d."], "values": {"filled_shells": {"La 5d": {"electrons_per_atom": 2.1, "centre_eV": -2.71, "lower_mark_eV": -7.1, "upper_mark_eV": -0.3}, "La 4f": {"electrons_per_atom": 0.2, "centre_eV": -2.16, "lower_mark_eV": -5.3, "upper_mark_eV": -0.2}, "Pd 4d": {"electrons_per_atom": 9.2, "centre_eV": -3.69, "lower_mark_eV": -5.4, "upper_mark_eV": -2.0}, "Au 5d": {"electrons_per_atom": 9.6, "centre_eV": -4.8, "lower_mark_eV": -5.8, "upper_mark_eV": -2.4}, "Si 3p": {"electrons_per_atom": 2.8, "centre_eV": -3.15, "lower_mark_eV": -5.6, "upper_mark_eV": -0.4}}, "states_at_the_fermi_level_per_eV_per_atom": 0.55, "mean_states_per_eV_per_atom_in_ranges_from_the_fermi_level": {"−1.5 to 0 eV": 0.51, "−0.3 to 0 eV": 0.54, "0 to 0.3 eV": 0.47, "0 to 1.5 eV": 0.47}, "shares_at_the_fermi_level_percent": {"Si 3p": 34, "La 5d": 27, "Pd 4d": 21, "La 4f": 3, "Au 5d": 3, "the rest": 13}, "states_at_the_fermi_level_per_eV_per_atom_of_its_element": {"La 5d": 0.75, "La 4f": 0.084, "Pd 4d": 0.28, "Au 5d": 0.15, "Si 3p": 0.62}}, "structure": {"cell": {"a": 4.322, "c": 10.211}, "sites": [["La", "2g", 0, 0.5, 0.2554], ["Pd", "1a", 0, 0, 0], ["Pd", "1b", 0.5, 0.5, 0], ["Pd", "2g", 0, 0.5, 0.6498], ["Au", "1c", 0.5, 0.5, 0.5], ["Si", "1d", 0, 0, 0.5], ["Si", "2g", 0, 0.5, 0.8819]], "relaxed_in": "r²SCAN", "starting_structure": "a calculated one from the Alexandria database"}, "ground_state": {"method": "r²SCAN", "program": "our DFT code", "energy_above_hull_meV_per_atom": 71, "magnetic_order": "none"}, "notes_on_the_results": {"notes": ["Within 1.5 eV of the Fermi level the density of states, per eV and atom and averaged over about 0.1 eV, is highest (0.67) at −0.70 eV. Within 1.5 eV of the Fermi level it is lowest (0.38) at −1.15 eV."]}, "run_times": {"this_property": ["Our DFT code, r²SCAN single point with density of states (10 atoms, 256 k-points, 1,575-point k-mesh for the density of states): 20 s on 16 vCPUs (AMD EPYC)."]}}